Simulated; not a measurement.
{"formula": "HgCdS2", "space_group": "Pna2_1", "property": "dielectric response", "method": {"name": "r²SCAN perturbation theory for the field, and r²SCAN+rVV10 finite displacements for the vibrations, at 0 K", "program": "dft", "known_error": "In our tests against measurements, in r²SCAN, electronic permittivities of main-group and closed-shell compounds were typically 4% too high (65 crystals), and static ones under 20 were 4% off (85, mostly measured at room temperature)."}, "notes": ["In our tests on crystals that have gaps under 1.5 eV and no Pb or Bi, the electronic permittivity was up to 40% off.", "The indices and the reflectance, at normal incidence, hold well below the gap and above the vibrations, and the polarisability is by Clausius and Mossotti's relation. A single permittivity is a mean over directions, and the single index and the reflectance follow from the mean electronic permittivity. The principal indices are listed lowest first, and the birefringence is their spread.", "Tensors have x along a and y in the plane of a and b, and a Born tensor is that of the atom at its site's listed position, with a row for each direction of the field. An element's sites are numbered in the structure's order.", "The listed frequencies are harmonic, at Γ and transverse, with each degenerate set given once. Stability away from Γ wasn't calculated.", "The static permittivity is for a cell that keeps its shape, so it leaves out any part from a piezoelectric strain.", "The values leave out spin–orbit coupling.", "The remaining notes are on the crystal's structure and ground state.", "Without spin–orbit coupling, a narrow gap in r²SCAN+rVV10 of a compound of Sb, Te, Hg or Tl can be too wide as well as too narrow."], "caution": "Some of these results are doubtful; see the notes after them.", "values": {"static_permittivity": 13.2, "electronic_permittivity": 6.98, "ionic_permittivity": 6.24, "refractive_index": 2.64, "principal_refractive_indices": [2.64, 2.641, 2.646], "birefringence": 0.006, "reflectance_below_the_gap": 0.203, "electronic_polarisability_Å3_per_formula_unit": 16.1, "static_permittivity_tensor": [[13.3, 0, 0], [0, 12.5, 0], [0, 0, 13.8]], "electronic_permittivity_tensor": [[6.97, 0, 0], [0, 6.97, 0], [0, 0, 7.0]], "born_charges_e": [{"site": "Hg", "mean": 2.62, "tensor": [[2.62, -0.15, 0.06], [0.08, 2.56, 0.12], [-0.07, -0.14, 2.68]]}, {"site": "Cd", "mean": 2.23, "tensor": [[2.18, 0.15, -0.06], [-0.08, 2.24, -0.12], [0.07, 0.13, 2.29]]}, {"site": "S1", "mean": -2.44, "tensor": [[-2.49, 0, 0.04], [0.08, -2.39, 0.05], [0.01, 0.05, -2.43]]}, {"site": "S2", "mean": -2.42, "tensor": [[-2.31, 0, -0.03], [-0.09, -2.4, -0.04], [-0.01, -0.04, -2.54]]}], "infrared_active_frequencies_cm-1": [24, 24, 28, 36, 41, 42, 46, 46, 54, 59, 100, 114, 114, 116, 121, 202, 208, 208, 226, 235, 249, 257, 259, 268, 268, 273, 275, 278, 282, 286, 293, 297, 297], "permittivity_that_each_adds": [0.01, 0.09, 0.1, 0.11, 0.04, 0.0, 0.38, 0.17, 0.16, 0.1, 0.01, 0.06, 0.04, 0.0, 0.0, 1.78, 1.55, 1.54, 0.0, 0.0, 0.02, 0.02, 0.0, 0.0, 0.0, 0.0, 0.0, 0.0, 0.01, 0.02, 0.02, 0.0, 0.0], "other_optical_frequencies_cm-1": [25, 33, 44, 55, 98, 114, 229, 237, 258, 270, 286, 293], "highest_polar_longitudinal_frequency_cm-1": 298}, "structure": {"cell": {"a": 7.2, "b": 8.304, "c": 6.777}, "sites": [["Hg", "4a", 0.0834, 0.1245, 0], ["Cd", "4a", 0.0838, 0.6245, 0.0002], ["S", "4a", 0.0821, 0.6237, 0.6261], ["S", "4a", 0.0844, 0.1269, 0.6224]], "relaxed_in": "r²SCAN+rVV10", "starting_structure": "a calculated one from the Alexandria database"}, "ground_state": {"method": "r²SCAN+rVV10", "program": "dft", "energy_above_hull_meV_per_atom": 25, "magnetic_order": "none"}, "notes_on_the_results": {"notes": ["The least direct gap is only 0.70 eV in r²SCAN, whose gaps are usually too narrow, so the electronic permittivity and the figures that follow from it may be too large. In our tests r²SCAN's ε∞ was 7% above measurement in GaAs, but 29% in Cu₂O, whose band edge has d states.", "Of the 6.24 that the ions add to the mean permittivity, 1.78 comes from the vibration at 202 cm⁻¹ (kinetic energy 80% S and 15% Cd), 1.55 from that at 208 cm⁻¹ (82% S and 13% Cd) and 1.54 from that at 208 cm⁻¹ (80% S and 15% Cd). The lowest vibration that adds 0.1 or more is at 36 cm⁻¹ (86% Hg), and adds 0.11. The polar vibrations' mean frequency, weighted by what each adds and taken over inverse squares, is 93 cm⁻¹. That leaves out those under 28 cm⁻¹, which together add only 0.10.", "The lowest optical vibration's kinetic energy is 85% Hg, and the highest one's 94% S."]}, "run_times": {"this_property": ["r²SCAN+rVV10 finite-difference Γ-point phonons with their ground state (16 atoms, 96 k-points): 4.2 min on 16 vCPUs (AMD EPYC).", "r²SCAN DFPT permittivity and Born charges with their ground state (16 atoms, 96 k-points, further k-points of its own for the field's response): 2.8 min on 16 vCPUs (AMD EPYC).", "Together these used 1.9 vCPU-hours."]}}